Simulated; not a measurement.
{"formula": "CaPdIrO6", "space_group": "P-31c", "property": "magnetic ground state among collinear orders", "method": {"name": "r²SCAN", "program": "dft", "known_error": "On insulators without a U in our tests, it told rightly whether a magnet has a net moment or is an antiferromagnet in 124 of 135, missed measured ordered moments by 0.4 μB on average, and gave an order to 9 of 22 that really have none. Its competing phases and elements may have used one too. Put on one zero, their energies agreed within 0.13 meV per atom in nine of ten, but about one magnetic run in fifty ended in another state."}, "notes": ["The moments are spins alone, and a site's is that within a sphere whose radius is about 0.4 of its atom's shortest bond. That holds only a third to three quarters of a 4d or 5d ion's spin.", "The values with spin–orbit coupling rest on a further run, with no atom moved and the spins started along c. All the others leave it out.", "The magnetic orders were compared without spin–orbit coupling, which is strong on Ir, and can change which is lowest."], "caution": "Some of these results are doubtful; see the notes after them.", "values": {"magnetic_order": "antiferromagnetic", "kind_of_order_is_decided_in_this_method": true, "net_moment_μB_per_formula_unit": 0.0, "site_moments_μB": {"Pd": [0.07, -0.07], "Ir": [1.05, -1.05], "O": [0.2, -0.2]}, "with_spin_orbit": {"sizes_of_spin_moments_μB": {"Ir": 0.98, "O": 0.19}}, "without_it_on_the_same_k_points": {"sizes_of_spin_moments_μB": {"Ir": 1.05, "O": 0.2}}, "list_of_orders": [{"order": "the ground state's order (spins opposed in none of the Ir–Ir pairs at 5.17 Å and all at 5.81 Å)", "energy_meV_per_magnetic_atom": -9.0}, {"order": "spins opposed in none of the Ir–Ir pairs at 5.17 Å and half at 5.81 Å", "energy_meV_per_magnetic_atom": -4.6}, {"order": "spins opposed in 2/3 of the Ir–Ir pairs at 5.17 Å and 1/3 at 5.81 Å", "energy_meV_per_magnetic_atom": -0.9}, {"order": "spins opposed in 2/3 of the Ir–Ir pairs at 5.17 Å and half at 5.81 Å", "energy_meV_per_magnetic_atom": -0.2}, {"order": "parallel spins", "energy_meV_per_magnetic_atom": 0}]}, "structure": {"cell": {"a": 5.168, "c": 9.963}, "sites": [["Ca", "2b", 0, 0, 0], ["Pd", "2c", "1/3", "2/3", 0.25], ["Ir", "2d", "2/3", "1/3", 0.25], ["O", "12i", 0.0092, 0.3691, 0.6434]], "relaxed_in": "r²SCAN", "starting_structure": "a calculated one from the Alexandria database"}, "ground_state": {"method": "r²SCAN", "program": "dft", "energy_above_hull_meV_per_atom": 14}, "notes_on_the_results": {"notes": ["By their coarse meshes of k-points, the list's energies can be several meV off.", "Spins are parallel out to 5.17 Å, and opposed in all of the Ir–Ir pairs at 5.81 Å and in all at 7.77 Å. The spins form alternating (001) layers, 5.0 Å apart.", "This is the lowest state found from seven collinear starts. The list's distances and energies, per Ir, are from rougher runs with fewer k-points, on the structure relaxed from parallel spins. With the full k-points, and relaxed only where that promised a gain, this state lies 9.0 meV per Ir below parallel spins. Relaxing this order promised next to no gain, so its structure is the one to which the parallel start relaxed. The list leaves out further states, from +0.4 up.", "Without a U, the gap in r²SCAN of a compound with moments on an open d shell can be several times too narrow."]}}